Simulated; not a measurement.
{"formula": "AgZnCo2F8", "space_group": "Cmmm", "property": "relaxed structure and formation energy", "method": {"name": "r²SCAN+U (U = 2.3 eV on Co)", "program": "dft", "known_error": "On oxides and halides with a U in our tests, it missed measured formation enthalpies by 0.03 eV per atom and volumes by 1% on average. Its competing phases and elements may have used any of our builds. Put on one zero, their energies agreed within 0.13 meV per atom in nine of ten, but about one magnetic run in fifty ended in another state."}, "notes": ["A learned potential took the relaxation's first steps, and DFT finished it. No distortion of lower symmetry was looked for, except any that an order of spins or orbitals brings, so the crystal may be unstable against one.", "The hull is built from a list of measured and predicted phases of these elements, in the same method. Most of those were relaxed by a learned potential and then loosely by DFT, which in a few left the potential's cell as it was.", "The energies of the metals with a U, and of O₂, F₂ and Cl₂, each have a shift that is fitted to measured formation enthalpies.", "In our tests on fluorides of Cr and Co, the method favoured the metal's higher valence by about 0.2 eV per metal atom, which bears on the energy above the hull.", "A label such as F1 counts that element's sites, in the structure's order.", "The formation energy is relative to fcc Ag, hcp Zn, Co's fitted energy and F₂'s fitted energy.", "Our list of phases has no other structure of this formula, so none was compared.", "Its gap is called direct or indirect in the zone of the magnetic cell, which is twice as large as the crystal's primitive cell and folds its bands.", "r²SCAN+U can choose the wrong magnetic order, or give one to a crystal that really has none."], "caution": "Some of these results are doubtful; see the notes after them.", "structure": {"cell": {"a": 6.71, "b": 6.651, "c": 6.611}, "sites": [["Ag", "2a", 0, 0, 0], ["Zn", "2d", 0, 0, 0.5], ["Co", "4l", 0, 0.5, 0.2594], ["F", "4i", 0, 0.3155, 0], ["F", "4j", 0, 0.3037, 0.5], ["F", "8o", 0.206, 0, 0.2743]], "relaxed_in": "r²SCAN+U (U = 2.3 eV on Co)", "before_relaxation": {"source": "a calculated one from the Alexandria database", "space_group": "Cmmm", "cell": {"a": 6.809, "b": 6.91, "c": 6.585}, "sites": [["Ag", "2a", 0, 0, 0], ["Zn", "2d", 0, 0, 0.5], ["Co", "4l", 0, 0.5, 0.2568], ["F", "4i", 0, 0.3237, 0], ["F", "4j", 0, 0.3052, 0.5], ["F", "8o", 0.2107, 0, 0.2761]]}}, "values": {"formation_energy_eV_per_atom": -2.143, "energy_above_hull_meV_per_atom": 30, "band_gap_eV": 0.34, "gap_is_direct": true, "least_direct_gap_eV": 0.34, "density_g_per_cm3": 4.99, "volume_Å3_per_atom": 12.29, "magnetic_order": "antiferromagnetic", "kind_of_order_is_decided_in_this_method": true, "net_moment_μB_per_formula_unit": 0.0, "dimensions_of_bonding": 3, "is_polar": false, "nearest_neighbours_Å": {"Co–F": 1.98, "Zn–F": 2.02, "Ag–F": 2.1}, "neighbours": {"Ag": "6 F (2 at 2.10 and 4 at 2.28 Å) [AgF₆ octahedron, angles 75 to 105°]", "Zn": "6 F (2 at 2.02 and 4 at 2.03 Å) [ZnF₆ octahedron, angles 86 to 94°]", "Co": "6 F (2 at 1.98, 2 at 2.06 and 2 at 2.11 Å) [CoF₆ octahedron, angles 71 to 105°]", "F1": "1 Ag at 2.10 Å and 2 Co at 2.11 Å", "F2": "1 Zn at 2.02 Å and 2 Co at 2.06 Å", "F3": "1 Co at 1.98 Å, 1 Zn at 2.03 Å (Co–F–Zn 136°) and 1 Ag at 2.28 Å"}, "shortest_distances_of_other_pairs_Å": {"Co–Co": 3.18, "Ag–Zn": 3.31, "Zn–Co": 3.69, "Ag–Co": 3.74}, "lowest_mixture_of_other_formulas": [{"formula": "AgCoF4", "space_group": "P2_1/c", "share_of_atoms": 0.5, "formation_energy_eV_per_atom": -1.86, "structure_is_by_analogy": true}, {"formula": "CoF2", "space_group": "P4_2/mnm", "share_of_atoms": 0.25, "formation_energy_eV_per_atom": -2.363, "structure_is_from": "the Materials Project"}, {"formula": "ZnF2", "space_group": "P4_2/mnm", "share_of_atoms": 0.25, "formation_energy_eV_per_atom": -2.605, "structure_is_from": "the Materials Project"}], "energy_above_that_mixture_meV_per_atom": 30}, "notes_on_the_results": {"notes": ["Through its 6 F, Ag shares edges with 2 Zn, and corners with 8 Co. Through its 6 F, Zn shares edges with 2 Ag, and corners with 8 Co. Through its 6 F, Co shares edges with 2 Co, and corners with 4 Ag and 4 Zn.", "In its magnetic order, a distortion shifts atoms by up to 0.01 Å, which is averaged out in the structure that is given.", "Occupations of the d shells' natural orbitals, out of 1 for each spin, with U = 2.3 eV on Co: Co, majority 1.00 × 3, 0.99 × 2 and minority 0.99, 0.97, 0.10, 0.08, 0.03.", "The electrons with a U may settle in several states, and this is the lowest that a search found in this cell.", "The crystal has moments on Ag, which has no U, and in our tests on such compounds the gap in r²SCAN+U was typically a third of HSE06's."]}, "run_times": {"relaxation_and_ground_state": ["The learned potential PET-OMat, first guess at the structure, which DFT may not use (12 atoms): 12 s on 4 vCPUs (AMD EPYC).", "r²SCAN+U single point, 16 runs: from 15 s (12 atoms, 72 k-points, spin-polarised) to 73 s (24 atoms, 16 k-points, spin-polarised, light settings) on 4 vCPUs (AMD EPYC), summing to 8.4 min.", "r²SCAN+U single point, 15 runs (24 atoms, spin-polarised): from 17 s (72 k-points, light settings) to 2.5 min (120 k-points) on 16 vCPUs (AMD EPYC), summing to 12 min.", "r²SCAN+U search for the lowest filling of the orbitals, 3 runs (spin-polarised, light settings): from 2.8 min to 3.8 min (both of those: 12 atoms, 3×3×3 k-mesh) on 4 vCPUs (AMD EPYC), summing to 10 min.", "r²SCAN+U relaxation, 6 runs (spin-polarised): from 16 s (12 atoms, 108 k-points, 2 steps) to 2.6 min (24 atoms, 72 k-points, 8 steps) on 16 vCPUs (AMD EPYC), summing to 5.5 min.", "r²SCAN+U single point with band energies, 2 runs (24 atoms, 120 k-points, spin-polarised): 63 s (bands at 42 k-points) and 78 s (bands at 121 k-points) on 16 vCPUs (AMD EPYC).", "Together these used 6.4 vCPU-hours."]}}